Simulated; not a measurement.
{"formula": "LaRuGe3", "space_group": "I4mm", "property": "surface energy and work function", "of": {"face": "(0 0 1)", "terminations": ["2 Ge, with Ru at 1.02 Å beneath it as cut", "Ge, with La at 0.74 Å beneath it as cut"]}, "method": {"name": "r²SCAN on a slab", "program": "dft", "known_error": "In our r²SCAN tests, work functions were 0.2 eV too low on average and up to 0.7 (37 faces of 16 crystals), and five elements' mean surface energies within 21% of measurement; compounds' are untested."}, "notes": ["The surface stress is rough: in our test on one face of a metal, it went from 0.8 to 1.9 N/m with the mesh and the thickness.", "The cut breaks 20.4 Ge–Ge (2.78 Å), 20.4 La–Ge (3.29 Å) and 5.1 La–Ru (3.45 Å) bonds per nm², for the two new faces together.", "The slab's two sides differ, so its energy and stress are their means, and any pair of numbers is in the order of the terminations.", "The slab is bare and stoichiometric. A learned potential (PET-OMat) chose its cut and starting positions, from which r²SCAN relaxed it, with its middle held. A reconstruction may have been missed, and no other thickness was tried."], "caution": "The crystal's structure or ground state is in some doubt; see the notes after the results.", "structure": {"cell": {"a": 4.432, "c": 10.152}, "sites": [["La", "2a", 0, 0, 0], ["Ru", "2a", 0, 0, 0.3395], ["Ge", "2a", 0, 0, 0.5732], ["Ge", "4b", 0, 0.5, 0.2393]], "relaxed_in": "r²SCAN", "starting_structure": "a calculated one from the Materials Project", "slab": {"atoms": 30, "thickness_A": 15.2, "surface_cell": {"a": 4.43, "b": 8.86, "gamma": 90.0}}}, "values": {"mean_surface_energy_J_per_m2": 1.28, "work_function_eV": [4.16, 4.4], "mean_tensile_surface_stress_averaged_over_directions_N_per_m": 0.2, "outer_atoms_move_out_from_slab_middle_A": [{"Ge": {"least": -0.24, "greatest": 0.1}}, {"Ge": 0.0}]}, "ground_state": {"method": "r²SCAN", "program": "dft", "energy_above_hull_meV_per_atom": 0, "magnetic_order": "none"}, "notes_on_the_results": {"notes": ["Relaxing doubles the face's cell.", "The remaining notes are on the crystal's structure and ground state.", "Learned potentials relaxed some other structures of this formula and put them higher, and DFT didn't calculate them, so one may still be lower."]}, "run_times": {"this_property": ["The learned potential PET-OMat, first guess at the structure, which DFT may not use (5 atoms): 10 s on 4 vCPUs (AMD EPYC).", "The learned potential PET-OMat, screening and relaxations of candidate slabs, 3 runs (at most 112 atoms): from 41 s (1 face) to 2.0 min (12 faces) on 16 vCPUs, summing to 3.6 min.", "r²SCAN relaxation in a fixed cell, 4 runs (cell with vacuum): from 53 s (30 atoms, 45 k-points, 7 steps) to 3.1 min (40 atoms, 35 k-points, 7 steps) on 16 vCPUs (AMD EPYC), summing to 6.1 min.", "r²SCAN single point, 6 runs: from 40 s (10 atoms, 1,183 k-points) to 3.7 min (40 atoms, 70 k-points, cell with vacuum) on 16 vCPUs (AMD EPYC), summing to 10 min.", "r²SCAN single point, 2 runs (5 atoms): 66 s (2,340 k-points) and 1.7 min (2,704 k-points) on 4 vCPUs (AMD EPYC).", "Together these used 5.5 vCPU-hours.", "These runs were for 4 cuts of its faces together."]}}